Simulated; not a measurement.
{"formula": "ZrTiB4", "space_group": "Immm", "property": "relaxed structure and formation energy", "method": {"name": "r²SCAN", "program": "dft", "known_error": "On alloys and other crystals with few anions or none in our tests, it missed measured formation enthalpies by 0.05 eV per atom and volumes by 1.5% on average. Its competing phases and elements may have used any of our builds. Put on one zero, their energies agreed within 0.13 meV per atom in nine of ten, but about one magnetic run in fifty ended in another state."}, "notes": ["A learned potential took the relaxation's first steps, and DFT finished it. No distortion of lower symmetry was looked for, except any that an order of spins or orbitals brings, so the crystal may be unstable against one.", "The hull is built from a list of measured and predicted phases of these elements, in the same method. Most of those were relaxed by a learned potential and then loosely by DFT, which in a few left the potential's cell as it was.", "In our tests the cohesive energies of 22 transition metals missed by 0.4 eV per atom on average, and a compound carries its elements' errors in proportion.", "The states at the Fermi level are averaged over about 0.1 eV."], "values": {"formation_energy_eV_per_atom": -1.04, "energy_above_hull_meV_per_atom": 49, "cohesive_energy_eV_per_atom": 6.9, "band_gap_eV": 0.0, "states_at_fermi_level_per_eV_per_atom": 0.11, "unenhanced_sommerfeld_coefficient_mJ_per_K2_per_mol_of_atoms": 0.25, "density_g_per_cm3": 5.33, "volume_Å3_per_atom": 9.47, "magnetic_order": "none", "dimensions_of_bonding": 3, "is_polar": false, "nearest_neighbours_Å": {"B–B": 1.79, "Ti–B": 2.46, "Zr–B": 2.46}, "neighbours": {"Zr": "12 B (4 at 2.46 and 8 at 2.48 Å), 6 Ti (4 at 3.10 and 2 at 3.41 Å) and 2 Zr at 3.10 Å", "Ti": "12 B (8 at 2.46 and 4 at 2.49 Å), 6 Zr (4 at 3.10 and 2 at 3.41 Å) and 2 Ti at 3.10 Å", "B": "3 B at 1.79 Å, 3 Ti (2 at 2.46 and 1 at 2.49 Å) and 3 Zr (1 at 2.46 and 2 at 2.48 Å)"}, "lowest_mixture_of_other_formulas": [{"formula": "TiB2", "space_group": "P6/mmm", "share_of_atoms": 0.5, "formation_energy_eV_per_atom": -1.115, "structure_is_from": "the Materials Project"}, {"formula": "ZrB2", "space_group": "P6/mmm", "share_of_atoms": 0.5, "formation_energy_eV_per_atom": -1.063, "structure_is_from": "the Materials Project"}], "energy_above_that_mixture_meV_per_atom": 49}, "structure": {"cell": {"a": 3.102, "b": 5.367, "c": 6.826}, "sites": [["Zr", "2a", 0, 0, 0], ["Ti", "2c", 0.5, 0.5, 0], ["B", "8l", 0, 0.3336, 0.2476]], "relaxed_in": "r²SCAN", "before_relaxation": {"source": "a calculated one from the Alexandria database", "space_group": "Immm", "cell": {"a": 3.11, "b": 5.385, "c": 6.833}, "sites": [["Zr", "2a", 0, 0, 0], ["Ti", "2c", 0.5, 0.5, 0], ["B", "8l", 0, 0.3338, 0.2473]]}}, "notes_on_the_results": {"notes": ["The formation energy is relative to ω-Zr (lower in r²SCAN than its usual form), ω-Ti (lower in r²SCAN than its usual form) and α-rhombohedral B.", "Another structure of this formula, one from the Materials Project in space group P6/mmm, lies 31 meV per atom below the crystal. That structure has a formation energy of −1.070 eV per atom and 9.4 Å³ per atom, and is listed with 6 atoms in its primitive cell. On its own mesh of k-points, that structure's gap is zero in r²SCAN.", "No lower state came from starting with parallel spins.", "Its electrons could fill whole bands, but these overlap the next by at least 0.86 eV."]}, "run_times": {"relaxation_and_ground_state": ["The learned potential PET-MAD, first guess at the structure, which DFT may not use (6 atoms): 17 s on 4 vCPUs (AMD EPYC).", "r²SCAN single point, 5 runs (6 atoms): from 5 s (192 k-points, spin-polarised) to 12 s (1,728 k-points) on 4 vCPUs (Intel Xeon), summing to 41 s.", "r²SCAN relaxation (6 atoms, 720 k-points, 6 steps): 10 s on 4 vCPUs (Intel Xeon).", "r²SCAN relaxation (6 atoms, 1,728 k-points, 4 steps): 6 s on 16 vCPUs (Intel Xeon).", "r²SCAN single point with band energies (6 atoms, 864 k-points, bands at 597 k-points): 6 s on 16 vCPUs (Intel Xeon).", "Together these used 7.7 vCPU-minutes."]}}